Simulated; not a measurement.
{"formula": "TiPtSn", "space_group": "F-43m", "property": "quasiparticle band gap", "method": {"name": "G₀W₀ from r²SCAN, without phonons or spin–orbit coupling, but for the values that name the coupling", "program": "dft", "known_error": "In our tests on nine compounds of Fe, Co, Ni, Ru or Pt without moments, whose gaps are under 3 eV, G₀W₀ from r²SCAN missed the measured gap by 0.25 eV on average, and was usually too wide."}, "notes": ["For the gap with spin–orbit coupling, each band edge is moved as the coupling moves it in r²SCAN.", "The DFT code gives the quasiparticle levels, and our own scripts extrapolate them in plane waves and k-points and interpolate them onto a denser mesh of k-points.", "Coordinates of k are in the reciprocal axes of the conventional cell."], "structure": {"cell": {"a": 6.188}, "sites": [["Ti", "4a", 0, 0, 0], ["Pt", "4c", 0.25, 0.25, 0.25], ["Sn", "4b", 0.5, 0.5, 0.5]], "relaxed_in": "r²SCAN", "starting_structure": "a measured one from the Crystallography Open Database"}, "values": {"band_gap_eV": 0.98, "gap_type": "indirect", "valence_top_at": "Γ", "conduction_bottom_at": "X", "least_direct_gap_eV": 1.7, "least_direct_gap_at": "near k = (0.25, 0.25, 0)", "numerical_error_eV": 0.08, "quasiparticle_weight_at_valence_top": 0.71, "quasiparticle_weight_at_conduction_bottom": 0.71, "gap_between_the_same_states_in_r²SCAN_eV": 1.04, "gap_between_the_same_states_with_bare_exchange_eV": 4.7, "band_gap_with_spin_orbit_eV": 0.87, "least_direct_gap_with_spin_orbit_eV": 1.61}, "ground_state": {"method": "r²SCAN", "program": "dft", "energy_above_hull_meV_per_atom": 0, "band_gap_eV": 0.98, "band_gap_with_spin_orbit_eV": 0.87, "magnetic_order": "none"}, "notes_on_the_results": {"notes": ["In r²SCAN, G₀W₀'s two edge states lie 0.06 eV farther apart than r²SCAN's own band edges.", "On 343 k-points, with the screening and the empty bands cut off at 100 eV, G₀W₀'s gap is an unconverged 1.16 eV. Extrapolating the mesh, from 128 and 343 points, changes that by −0.01 eV. Extrapolating the basis, by runs with harder PAW files and cutoffs of up to 600 eV on a coarser mesh, changes it by −0.17 eV. The numerical error is about ±0.08 eV, mostly from the basis."]}, "run_times": {"this_property": ["G₀W₀@r²SCAN quasiparticle energies with their ground state, 6 runs (3 atoms): from 7 s (2×2×2 k-mesh, 157 bands, 100 eV screening cutoff) to 79 s (2×2×2 k-mesh, 2,003 bands, 600 eV screening cutoff) on 4 vCPUs (Intel Xeon), summing to 3.6 min.", "r²SCAN single point with band energies, 2 runs (3 atoms, 6×6×6 k-mesh): 5 s (bands at 1 k-point) and 7 s (bands at 19 k-points) on 4 vCPUs (Intel Xeon).", "r²SCAN+SOC single point with band energies (3 atoms, 6×6×6 k-mesh, with a search for the band edges over many further k-points): 12 s on 4 vCPUs (Intel Xeon).", "Together these used 16 vCPU-minutes."]}}